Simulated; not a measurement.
{"formula": "C8H9FN6O", "space_group": "P-1", "property": "orbital make-up of the electronic states", "method": {"name": "r²SCAN+rVV10, with Löwdin's projections of the states", "program": "our DFT code", "known_error": "In our tests on 61 crystals, our DFT code and VASP agreed within 0.05 eV on a centre and 1 point on a share nine times in ten, but another choice of orbitals often changes a share by 10 to 60% of itself, and typically moves a centre by 0.1 eV, or by 0.3 for an early metal's d and 0.7 for a metal's p."}, "notes": ["Our DFT code projects the states on free atoms' orbitals, made orthogonal by Löwdin's method, and our own script averages over energy, so counts and shares are approximate.", "A shell's centre is the mean energy of the middle 80% of its filled states, over all its element's atoms, and its marks are the means around their 10% and 90% points. Its count includes its share of the bonds, so a formally empty shell has one too.", "Energies are from the valence-band top, and states are counted down to −12 eV. A shell may have gaps between its marks, so its centre is a mean and needn't be a level. Weight in a distant band can pull a mark far out, and the centre too.", "The shares of the highest filled and the lowest empty state are means over any states that are degenerate with them. Those within 0.3 eV can differ, since a flatter band nearby can outweigh that state.", "The rest of the states lies in shells that aren't named, such as most elements' outer s, or in no orbital, as between the atoms.", "The remaining notes are on the crystal's structure and ground state.", "In a crystal of molecules, the gap in r²SCAN+rVV10 was typically 35 to 45% narrower than by G₀W₀ in our tests."], "caution": "Some of these results are doubtful; see the notes after them.", "structure": {"cell": {"a": 6.359, "b": 7.028, "c": 11.344, "alpha": 112.03, "beta": 103.77, "gamma": 94.97}, "sites": [["C", "2i", 0.0392, 0.2837, 0.1968], ["C", "2i", 0.0357, 0.7905, 0.3062], ["C", "2i", 0.0996, 0.3115, 0.3252], ["C", "2i", 0.182, 0.8101, 0.8835], ["C", "2i", 0.2569, 0.28, 0.8749], ["C", "2i", 0.3075, 0.3339, 0.6908], ["C", "2i", 0.2757, 0.8131, 0.6967], ["C", "2i", 0.4017, 0.3399, 0.8155], ["H", "2i", 0.0096, 0.7292, 0.5253], ["H", "2i", 0.1282, 0.8322, 0.0599], ["H", "2i", 0.269, 0.3679, 0.3879], ["H", "2i", 0.318, 0.2803, 0.9726], ["H", "2i", 0.3062, 0.8686, 0.465], ["H", "2i", 0.3504, 0.9354, 0.337], ["H", "2i", 0.4078, 0.3811, 0.6373], ["H", "2i", 0.3903, 0.9555, 0.0715], ["H", "2i", 0.4226, 0.6145, 0.137], ["O", "2i", 0.4122, 0.8459, 0.6398], ["N", "2i", 0.0395, 0.2179, 0.8178], ["N", "2i", 0.0924, 0.2691, 0.6292], ["N", "2i", 0.0566, 0.7365, 0.6225], ["N", "2i", 0.2394, 0.8603, 0.0136], ["N", "2i", 0.2515, 0.8604, 0.3709], ["N", "2i", 0.3334, 0.8517, 0.8274], ["F", "2i", 0.1879, 0.3336, 0.141]], "relaxed_in": "r²SCAN+rVV10", "starting_structure": "a measured one from the Crystallography Open Database"}, "values": {"filled_shells": {"C 2p": {"electrons_per_atom": 2.4, "centre_eV": -5.9, "lower_mark_eV": -10.1, "upper_mark_eV": -1.7}, "H 1s": {"electrons_per_atom": 0.6, "centre_eV": -7.06, "lower_mark_eV": -10.6, "upper_mark_eV": -4.2}, "O 2p": {"electrons_per_atom": 4.7, "centre_eV": -3.0, "lower_mark_eV": -6.7, "upper_mark_eV": -0.8}, "N 2p": {"electrons_per_atom": 3.8, "centre_eV": -4.84, "lower_mark_eV": -10.2, "upper_mark_eV": -0.7}, "F 2p": {"electrons_per_atom": 5.2, "centre_eV": -6.43, "lower_mark_eV": -9.6, "upper_mark_eV": -3.8}}, "shares_within_0.3_eV_of_the_valence_band_top_percent": {"N 2p": 46, "C 2p": 37, "O 2p": 11, "F 2p": 5, "the rest": 2}, "shares_within_0.3_eV_of_the_conduction_band_bottom_percent": {"C 2p": 61, "N 2p": 33, "the rest": 5}, "shares_of_the_highest_filled_state_percent": {"N 2p": 51, "C 2p": 35, "O 2p": 9, "F 2p": 3, "the rest": 2}, "shares_of_the_lowest_empty_state_percent": {"C 2p": 61, "N 2p": 33, "the rest": 6}}, "ground_state": {"method": "r²SCAN+rVV10", "program": "our DFT code", "energy_above_hull_meV_per_atom": 184, "magnetic_order": "none"}, "notes_on_the_results": {"notes": ["What a shell has below the lowest energy that is counted, as in the 2s bands of N, O and F, is left out, so its count can be short. That limit may run through a band here, so the marks and centres of C 2p, H 1s and N 2p may depend on it.", "The remaining notes are on the crystal's structure and ground state.", "The crystal's relaxation moved far from the starting structure.", "Its volume ends 9% smaller than in the measured structure from which it began. The calculation leaves out thermal and zero-point expansion."]}, "run_times": {"this_property": ["Our DFT code, r²SCAN+rVV10 single point with density of states (50 atoms, 48 k-points, 432-point k-mesh for the density of states): 1.7 min on 16 vCPUs (AMD EPYC)."]}}